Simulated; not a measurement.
{"title": "BH₃(g) → BH₂* + H*, at the two atoms of one dimer (bare Si and bare Si) on Si₀.₅Ge₀.₅(001)-2×1", "sort": "dissociative adsorption", "process": "epitaxy on Si₀.₅Ge₀.₅ from the vapour, or its doping, pretreatment or contamination", "equation": "BH₃(g) → BH₂* + H*", "surface": "Si₀.₅Ge₀.₅(001)-2×1: rows of dimers, eight to a cell. It is clean. The site is the two atoms of one dimer (Si and Si), which are bare. In the equation, * marks a group on the surface.", "molecules": ["borane"], "series": [{"series": "dissociative adsorption, as the crystal changes (reaction: BH₃(g) → BH₂* + H*; face: (001)-2×1; cover of the other sites: none; site: the two atoms of one dimer)", "what_changes": "the crystal", "here": "Si₀.₅Ge₀.₅, at the two atoms of one dimer (bare Si and bare Si)"}, {"series": "dissociative adsorption, as the strain changes (reaction: BH₃(g) → BH₂* + H*; crystal: Si₀.₅Ge₀.₅; face: (001)-2×1; cover of the other sites: none; at the two atoms of one dimer (bare Si and bare Si))", "what_changes": "the strain", "here": "none"}, {"series": "dissociative adsorption, as the reaction changes (crystal: Si₀.₅Ge₀.₅; face: (001)-2×1; cover of the other sites: none; at the two atoms of one dimer (bare Si and bare Si))", "what_changes": "the reaction", "here": "BH₃(g) → BH₂* + H*"}], "method": {"slab": "The slab has 7 atomic layers, and was built at the weighted mean of the r²SCAN+rVV10 lattice constants of Si and Ge. Its atoms are in one fixed random arrangement, apart from the site's, and other arrangements would give other values. Its lowest two layers are held, as is the underside's ending of H. The top's reconstruction and cover were chosen, and weren't tested against others. For this record DFT relaxed all but the 64 held atoms of the slab's 144 (Ge₅₅Si₅₇H₃₂), in a periodic cell of 15.69 by 15.69 Å at 90° (2.46 nm²) that is 25 Å high.", "dft": "Plane-wave PAW DFT in our DFT code, with a cutoff of 510 eV (around which the plane waves fade out), the single k-point (0.25, 0.25), Gaussian smearing of 0.02 eV and a dipole correction. Each gas is one molecule in a box, at the same cutoff. Structures were converged on r²SCAN+rVV10's own forces, to 0.03 eV/Å unless a doubt says otherwise, by our optimiser, in which a learned potential only chooses the next point. Each energy is then a single point with a search for lower electronic states, magnetic ones included. The values in HSE06-D3(BJ), rev-vdW-DF2 and RPBE are such single points on r²SCAN+rVV10's structures, and not those methods' own minima or saddles. RPBE has no dispersion term, so can put a state that dispersion binds, as it does a large adsorbed molecule, far too high.", "search": "Paths were searched with the potential PET-MAD (PET-MAD-S 1.6, learned from r²SCAN without spin), with D3(BJ) added. From 2 choices of reacting atoms it relaxed 216 poses with the bonds half made, tried to climb from 28 of them to saddles, and drove the bonds from 20 other starts, and found 20 paths, repeats included. Some of those tries were on this slab with its other bare atoms of group IV capped by H, since the potential can let them catch the fragments. A saddle from there was only a first guess on the bare slab. 3 of the lowest paths were then tried in DFT. The record gives one that runs downhill from the gas if there is one, and otherwise the lowest, preferring those without side reactions. Each saddle has a negative curvature in DFT, and was followed down on both sides. A lower path, or another reaction altogether, may exist. Any barrier between the gas and the path's start wasn't searched for in DFT.", "zero_point_terms": "They are harmonic, from the vibrations of 10 atoms at and around the reacting bonds, with all the others held. Each is for r²SCAN+rVV10's own states, and needn't suit a method whose value is between others.", "warnings": "The optimiser's points go through the program's interface for dynamics, which can warn of a trajectory's energy whenever the search jumps to an unrelated structure. A real change of electronic state at a given structure shows against its single point, and is then listed as a doubt."}, "known_errors": ["This sort of step missed our check against measurements. Against 3 measured activation energies of hydrides' and HCl's sticking on Si(001) and Ge(001), with zero-point terms added and the lowest of our mechanisms for each, r²SCAN+rVV10 was off by 0.33 eV on average (98% of their mean size), and too low in each. On the same structures the error was 0.26 eV (77%) in HSE06-D3(BJ), 0.21 eV (62%) in rev-vdW-DF2, 0.19 eV (57%) in RPBE. An apparent activation energy of sticking is only a rough measure of the saddle's energy from the gas.", "In 94 random steps of this kind, a second search with two to four times the tries found a path more than 0.1 eV lower, or one with no barrier, in 6, where barriers averaged 1.0 eV. Six slower ones hadn't ended, and neither search can find a mechanism that wasn't among its routes.", "On our structures, mostly of non-metals, VASP's single points repeated 133 of r²SCAN+rVV10's barriers to 0.008 eV on average (1% of their mean size), and 159 reaction energies to 0.012 eV (1%). A finer k-mesh moved such values by under 0.01 eV on average (under 1%), and by 0.17 eV at most.", "Energies are electronic ones, extrapolated to no smearing, with no zero-point, thermal or entropy terms and no spin–orbit coupling. They hold for this slab and coverage, and the slab's size wasn't varied for this case."], "doubts": ["Some of these results are doubtful; see the notes after them."], "reacting_bonds": {"site_and_mechanism": "BH₂ goes to a surface Si atom and H to the other", "bonds_to_form": ["B145–Si11", "H146–Si12"], "bonds_to_break": ["B145–H146"]}, "outcome": "One saddle was found on the path.", "values": [{"quantity": "barrier", "definition": "The energy of the saddle less that of the path's start.", "eV": {"r²SCAN+rVV10": 0.09, "HSE06-D3(BJ)": 0.1, "rev-vdW-DF2": 0.09, "RPBE": 0.1}, "agreement": "The slab's 3 methods with dispersion span 0.01 eV.", "zero_point_term_to_add_eV": {"r²SCAN+rVV10": -0.05}}, {"quantity": "saddle's energy from the gas", "definition": "The energy of the saddle less that of the reactants apart. It's negative where the saddle lies below the gas's level.", "eV": {"r²SCAN+rVV10": -2.07, "HSE06-D3(BJ)": -2.01, "rev-vdW-DF2": -1.8, "RPBE": -1.49}, "agreement": "The slab's 3 methods with dispersion agree on the sign, and span 0.27 eV, or 13% of r²SCAN+rVV10's value. RPBE, without dispersion, has the same sign as r²SCAN+rVV10.", "zero_point_term_to_add_eV": {"r²SCAN+rVV10": 0.05}}, {"quantity": "reverse barrier", "definition": "The energy of the saddle less that of the path's end.", "eV": {"r²SCAN+rVV10": 0.02, "HSE06-D3(BJ)": 0.01, "rev-vdW-DF2": 0.03, "RPBE": 0.03}, "agreement": "The slab's 3 methods with dispersion span 0.02 eV.", "zero_point_term_to_add_eV": {"r²SCAN+rVV10": -0.01}}, {"quantity": "adsorption energy", "definition": "The energy of the path's start less that of the reactants apart. It's negative where the gas binds. In that state Si11–B145 formed already, though none of the step's bonds has parted. Only places near the reacting sites were searched.", "eV": {"r²SCAN+rVV10": -2.16, "HSE06-D3(BJ)": -2.11, "rev-vdW-DF2": -1.89, "RPBE": -1.59}, "agreement": "The slab's 3 methods with dispersion agree on the sign, and span 0.27 eV, or 13% of r²SCAN+rVV10's value. RPBE, without dispersion, has the same sign as r²SCAN+rVV10.", "zero_point_term_to_add_eV": {"r²SCAN+rVV10": 0.1}}, {"quantity": "reaction energy", "definition": "The energy of the path's end less that of the reactants apart. It's negative where the step releases energy. The product is the minimum in which this path ends, and may not be the lowest.", "eV": {"r²SCAN+rVV10": -2.1, "HSE06-D3(BJ)": -2.02, "rev-vdW-DF2": -1.83, "RPBE": -1.53}, "agreement": "The slab's 3 methods with dispersion agree on the sign, and span 0.27 eV, or 13% of r²SCAN+rVV10's value. RPBE, without dispersion, has the same sign as r²SCAN+rVV10.", "zero_point_term_to_add_eV": {"r²SCAN+rVV10": 0.07}}, {"quantity": "reaction energy to the lowest product found", "definition": "The same equation's energy, to the lowest product of a separate search over sites and conformers, which was built by rule and relaxed by DFT. No path to that product was calculated. Its route or site, before it relaxed: BH₂ goes to a surface Si atom and H to the other. In it Si11 is bonded to B145, Si27, Si12 and Ge23; Si12 is bonded to H146, Si11, Ge28 and Ge24; B145 is bonded to H148, H147, Si11 and Ge23; H146 is bonded to Si12.", "eV": {"r²SCAN+rVV10": -2.3, "HSE06-D3(BJ)": -2.24, "rev-vdW-DF2": -2.05, "RPBE": -1.69}, "agreement": "The slab's 3 methods with dispersion agree on the sign, and span 0.25 eV, or 11% of r²SCAN+rVV10's value. RPBE, without dispersion, has the same sign as r²SCAN+rVV10."}], "notes": ["Some of this surface's bare mixed dimers have Si up, as a row's tilts were started alternating. ", "No rate is given, since the barrier or the vibrations that were calculated don't support one.", "HSE06-D3(BJ)'s values are less sure, since the program warned of the surface before the step, the path's start, the saddle and the path's end (dispersion reference change)."], "states": {"about": "All of these are r²SCAN+rVV10's, unless a key names another method. An atom's number is its place in the cell, and a bonded neighbour is any atom within about 1.3 times the sum of the covalent radii, which at a saddle can be a mere contact. Energies count from the surface before the step, with any arriving gas far away. An imaginary wavenumber is from DFT's curvature along a direction that the optimiser's model gave, so its size is a lower limit. Stiff vibrations are the harmonic ones above 1300 cm⁻¹, of the atoms around the reacting bonds alone. Bader's charges are left out where their basins were doubtful, and on a slab with covalent bonds between like atoms, where their signs can mislead. Löwdin's are on another scale, and are too positive by the electrons that their orbitals miss, as their mean shows. A slab's gap and edges are those of the whole thin slab at its k-points, surface states and underside included, so they aren't the material's own. Those points omit Γ, so they can overstate even the slab's gap, and serve only to compare states. Where a molecule has no bound empty level, its LUMO is a state of its box. The dipole is the whole cell's, and is positive where its positive end is on top.", "in_order": [{"state": "the surface before the step", "is": "a minimum", "bonded_neighbours_Å": {"Si11": "Si12 2.33, Si27 2.39, Ge23 2.43", "Si12": "Si11 2.33, Ge24 2.37, Ge28 2.38"}, "loewdin_charges_e": {"Si11": -0.11, "Si12": 0.26, "mean of all atoms": 0.03}, "gap_eV": {"r²SCAN+rVV10": 0.61, "HSE06-D3(BJ)": 0.98}, "band_edges_from_the_vacuum_eV": {"r²SCAN+rVV10": {"highest_filled": -5.25, "lowest_empty": -4.64}, "HSE06-D3(BJ)": {"highest_filled": -5.38, "lowest_empty": -4.4}}, "dipole_e_Å": -0.26}, {"state": "the arriving gas", "is": "a molecule of BH₃", "lengths_Å": {"B145–H146": 1.19}, "stiff_vibrations_per_cm": [2560, 2691, 2692], "bonded_neighbours_Å": {"B145": "H147 1.19, H148 1.19, H146 1.19", "H146": "B145 1.19"}, "loewdin_charges_e": {"B145": 0.02, "H146": 0.06, "mean of all atoms": 0.05}, "homo_lumo_gap_eV": {"r²SCAN+rVV10": 6.27, "HSE06-D3(BJ)": 7.17}}, {"state": "the path's start", "is": "a minimum", "energy_eV": -2.16, "lengths_Å": {"B145–Si11": 2.03, "H146–Si12": 1.61, "B145–H146": 1.42}, "stiff_vibrations_per_cm": [1328, 1696, 2524, 2619], "bonded_neighbours_Å": {"Si11": "B145 2.03, Si27 2.35, Si12 2.35, Ge23 2.39", "Si12": "H146 1.61, B145 2.29, Si11 2.35, Ge28 2.39, Ge24 2.39", "B145": "H147 1.20, H148 1.20, H146 1.42, Si11 2.03, Si12 2.29", "H146": "B145 1.42, Si12 1.61"}, "loewdin_charges_e": {"Si11": 0.18, "Si12": 0.33, "B145": -0.48, "H146": 0.09, "mean of all atoms": 0.03}, "gap_eV": {"r²SCAN+rVV10": 0.65, "HSE06-D3(BJ)": 1.02}, "dipole_e_Å": -0.32, "other_bonds_since_the_reactants": "Si12–B145 formed"}, {"state": "the saddle", "is": "a saddle", "energy_eV": -2.07, "lengths_Å": {"B145–Si11": 1.97, "H146–Si12": 1.52, "B145–H146": 1.96}, "angles_deg": {"H146–B145–Si11": 102, "B145–H146–Si12": 91}, "imaginary_wavenumber_per_cm": 264, "stiff_vibrations_per_cm": [2023, 2556, 2654], "bonded_neighbours_Å": {"Si11": "B145 1.97, Si27 2.35, Si12 2.42, Ge23 2.40", "Si12": "H146 1.52, Ge28 2.40, Ge24 2.40, Si11 2.42, B145 2.50", "B145": "H147 1.19, H148 1.19, Si11 1.97, Si12 2.50", "H146": "Si12 1.52"}, "loewdin_charges_e": {"Si11": 0.21, "Si12": 0.25, "B145": -0.34, "H146": 0.02, "mean of all atoms": 0.03}, "gap_eV": {"r²SCAN+rVV10": 0.65, "HSE06-D3(BJ)": 1.01}, "dipole_e_Å": -0.29}, {"state": "the path's end", "is": "a minimum", "energy_eV": -2.1, "lengths_Å": {"B145–Si11": 1.94, "H146–Si12": 1.5, "B145–H146": 2.5}, "stiff_vibrations_per_cm": [2127, 2565, 2660], "bonded_neighbours_Å": {"Si11": "B145 1.94, Si27 2.36, Si12 2.46, Ge23 2.40", "Si12": "H146 1.50, Ge24 2.40, Ge28 2.40, Si11 2.46", "B145": "H148 1.19, H147 1.19, Si11 1.94", "H146": "Si12 1.50"}, "loewdin_charges_e": {"Si11": 0.23, "Si12": 0.23, "B145": -0.28, "H146": -0.02, "mean of all atoms": 0.03}, "gap_eV": {"r²SCAN+rVV10": 0.65, "HSE06-D3(BJ)": 1.01}, "dipole_e_Å": -0.28}]}, "structures": {"about": "Positions in Å of the reacting groups and the atoms that hold them, with the vacuum along +z. The slab is periodic in its plane, so two bonded atoms may be printed a cell apart. The minima and saddles are r²SCAN+rVV10's.", "the path's start": "Si11 8.63 7.94 15.16; Si12 10.97 7.89 14.91; Ge23 7.97 5.95 14.02; Ge24 11.67 5.77 14.04; Si27 8.01 9.83 13.92; Ge28 11.68 9.95 13.92; B145 9.76 7.98 16.85; H146 11.14 7.96 16.51; H147 9.74 6.96 17.47; H148 9.77 9.04 17.41", "the saddle": "Si11 8.64 7.94 15.16; Si12 11.06 7.89 15.04; Ge23 7.97 5.95 14.02; Ge24 11.67 5.80 14.03; Si27 8.02 9.84 13.90; Ge28 11.67 9.91 13.91; B145 9.45 7.98 16.95; H146 11.36 7.96 16.53; H147 9.60 6.96 17.54; H148 9.63 9.04 17.48", "the path's end": "Si11 8.63 7.95 15.17; Si12 11.09 7.89 15.12; Ge23 7.98 5.95 14.01; Ge24 11.66 5.83 14.04; Si27 8.02 9.83 13.90; Ge28 11.66 9.89 13.91; B145 9.16 7.98 17.04; H146 11.61 7.96 16.52; H147 9.36 6.95 17.61; H148 9.39 9.03 17.57"}, "notes_on_the_results": {"doubts": ["The program warned of the lowest product in HSE06-D3(BJ) (dispersion reference change)."]}, "run_times": ["relaxations with the learned potential PET-MAD and D3(BJ) (144 atoms): 49 s on 8 vCPUs (AMD EPYC).", "r²SCAN+rVV10 relaxation in our DFT code, with the learned potential PET-MAD choosing the steps, 13 runs (144 to 148 atoms): 112 to 523 s each on 16 vCPUs (AMD EPYC, Intel Xeon).", "r²SCAN+rVV10 single point in our DFT code, with a search for lower electronic states, 16 runs (144 to 148 atoms): 243 to 488 s each on 16 vCPUs (AMD EPYC, Intel Xeon).", "search for the step's paths with the learned potential PET-MAD and D3(BJ), 2 runs (148 to 162 atoms): 2,112 to 2,415 s each on 16 vCPUs (AMD EPYC).", "r²SCAN+rVV10 relaxation of a molecule in our DFT code, with the learned potential PET-MAD choosing the steps (4 atoms): 18 s on 8 vCPUs (AMD EPYC).", "r²SCAN+rVV10 single point of a molecule in our DFT code, with a search for lower electronic states (4 atoms): 20 s on 8 vCPUs (AMD EPYC).", "r²SCAN+rVV10 search for saddles and their ends in our DFT code, with the learned potential PET-MAD choosing the steps (148 atoms): 1,269 s on 16 vCPUs (Intel Xeon).", "search for the lowest product with the learned potential PET-MAD and D3(BJ) (148 atoms): 379 s on 16 vCPUs (AMD EPYC).", "rev-vdW-DF2 single point in our DFT code, with a search for lower electronic states, 2 runs (144 to 148 atoms): 147 to 227 s each on 16 vCPUs (AMD EPYC, Intel Xeon 6975P-C).", "RPBE single point in our DFT code, with a search for lower electronic states, 2 runs (144 to 148 atoms): 105 to 128 s each on 16 vCPUs (AMD EPYC).", "HSE06-D3(BJ) single point in our DFT code, with a search for lower electronic states (148 atoms): 33 s on one H100.", "rev-vdW-DF2 single point of a molecule in our DFT code, with a search for lower electronic states (4 atoms): 9 s on 8 vCPUs (AMD EPYC).", "RPBE single point of a molecule in our DFT code, with a search for lower electronic states (4 atoms): 6 s on 8 vCPUs (AMD EPYC).", "HSE06-D3(BJ) single point of a molecule in our DFT code, with a search for lower electronic states (4 atoms): 12 s on 8 vCPUs (AMD EPYC).", "HSE06-D3(BJ) single point in our DFT code, with a search for lower electronic states (144 atoms): 27 s on one H200.", "rev-vdW-DF2 single points on 3 structures in our DFT code, with a search for lower electronic states (148 atoms): 499 s on 16 vCPUs (Intel Xeon).", "RPBE single points on 3 structures in our DFT code, with a search for lower electronic states (148 atoms): 669 s on 16 vCPUs (Intel Xeon).", "HSE06-D3(BJ) single points on 3 structures in our DFT code, with a search for lower electronic states (148 atoms): 93 s on one H200.", "r²SCAN+rVV10 force constants by finite differences in our DFT code, 4 runs (144 to 148 atoms): 920 to 2,445 s each on 16 vCPUs (AMD EPYC, Intel Xeon).", "r²SCAN+rVV10 force constants by finite differences in our DFT code (4 atoms): 39 s on 8 vCPUs (AMD EPYC)."]}